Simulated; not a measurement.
{"formula": "Cs2YCuBr6", "space_group": "Fm-3m", "property": "relaxed structure and formation energy", "method": {"name": "r²SCAN+rVV10", "program": "dft"}, "notes": ["A learned potential took the relaxation's first steps, and DFT finished it. No distortion of lower symmetry was looked for, except any that an order of spins or orbitals brings, so the crystal may be unstable against one.", "The hull is built from a list of measured and predicted phases of these elements, in the same method. Most of those were relaxed by a learned potential and then loosely by DFT, which in a few left the potential's cell as it was.", "In our tests the cohesive energies of 22 transition metals missed by 0.4 eV per atom on average, and a compound carries its elements' errors in proportion.", "The formation energy is relative to bcc Cs, hcp Y (ferromagnetic in r²SCAN+rVV10, unlike the real metal; the moments lower that metal by about 40 meV per Y atom), fcc Cu and solid Br₂.", "Our list of phases has no other structure of this formula, so none was compared.", "The relaxed crystal is itself among the listed phases, one from the Materials Project.", "r²SCAN binds monovalent Cu in halides too weakly against divalent Cu and the metal, by 0.3 to 0.5 eV for each Cu atom in our tests against measurement. So it makes the real CuCl, CuBr and CuI unstable, and halides with less Cu too stable.", "r²SCAN+rVV10 puts Cu's and Ag's filled d levels too high, so such a compound's gap is typically 1 to 2 eV too narrow, and can close."], "values": {"formation_energy_eV_per_atom": -1.776, "energy_above_hull_meV_per_atom": 29, "cohesive_energy_eV_per_atom": 3.67, "band_gap_eV": 2.67, "gap_is_direct": false, "least_direct_gap_eV": 2.9, "density_g_per_cm3": 4.64, "volume_Å3_per_atom": 32.12, "magnetic_order": "none", "dimensions_of_bonding": 3, "is_polar": false, "nearest_neighbours_Å": {"Cu–Br": 2.66, "Y–Br": 2.78, "Cs–Br": 3.84}, "neighbours": {"Cs": "12 Br at 3.84 Å [CsBr₁₂ cuboctahedron]", "Y": "6 Br at 2.78 Å [YBr₆ octahedron]", "Cu": "6 Br at 2.66 Å [CuBr₆ octahedron]", "Br": "1 Cu at 2.66 Å, 1 Y at 2.78 Å and 4 Cs at 3.84 Å"}, "lowest_mixture_of_other_formulas": [{"formula": "Cs3Y2Br9", "space_group": "R-3c", "share_of_atoms": 0.467, "formation_energy_eV_per_atom": -2.172, "structure_is_from": "the Materials Project"}, {"formula": "Cs3YBr6", "space_group": "P4_2/m", "share_of_atoms": 0.333, "formation_energy_eV_per_atom": -2.163, "structure_is_by_analogy": true}, {"formula": "Cu3Br4", "space_group": "P-43m", "share_of_atoms": 0.175, "formation_energy_eV_per_atom": -0.405, "structure_is_from": "OQMD"}, {"formula": "Cu", "share_of_atoms": 0.025}], "energy_above_that_mixture_meV_per_atom": 29}, "structure": {"cell": {"a": 10.871}, "sites": [["Cs", "8c", 0.25, 0.25, 0.25], ["Y", "4a", 0, 0, 0], ["Cu", "4b", 0.5, 0.5, 0.5], ["Br", "24e", 0.2556, 0, 0]], "relaxed_in": "r²SCAN+rVV10", "before_relaxation": {"source": "a calculated one from the Materials Project", "space_group": "Fm-3m", "cell": {"a": 11.093}, "sites": [["Cs", "8c", 0.25, 0.25, 0.25], ["Y", "4a", 0, 0, 0], ["Cu", "4b", 0.5, 0.5, 0.5], ["Br", "24e", 0.2538, 0, 0]]}}, "notes_on_the_results": {"notes": ["Through its 6 Br, Y shares corners with 6 Cu. Through its 6 Br, Cu shares corners with 6 Y. That count leaves out Cs.", "No moments survive from a start with parallel spins.", "The band gap is indirect, from L to X. The least direct gap lies at L."], "on_the_method": {"known_error": "On compounds with a large volume per atom in our tests, it missed measured formation enthalpies by 0.06 eV per atom and volumes by 1.7% on average. Its competing phases and elements may have used any of our builds. Put on one zero, their energies agreed within 0.13 meV per atom in nine of ten, but about one magnetic run in fifty ended in another state."}}, "run_times": {"relaxation_and_ground_state": ["The learned potential PET-MAD, first guess at the structure, which DFT may not use (10 atoms): 12 s on 4 vCPUs (AMD EPYC).", "r²SCAN+rVV10 single point, 2 runs (10 atoms): 8 s (5×5×5 k-mesh) and 14 s (3×3×3 k-mesh, spin-polarised) on 4 vCPUs (Intel Xeon).", "r²SCAN+rVV10 relaxation (10 atoms, 3×3×3 k-mesh, 5 steps): 17 s on 4 vCPUs (Intel Xeon).", "r²SCAN+rVV10 single point with band energies, 4 runs (10 atoms, 3×3×3 k-mesh): from 6 s (bands at 4 k-points) to 11 s (bands at 6 k-points) on 4 vCPUs (Intel Xeon), summing to 34 s.", "Together these used 5.7 vCPU-minutes."]}}